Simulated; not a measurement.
{"formula": "AgMo6Te6", "space_group": "C2/m", "property": "electric field gradients and quadrupole couplings", "method": {"name": "r²SCAN+rVV10", "program": "dft", "known_error": "In our tests on 74 crystals, 83 quadrupole couplings of various elements lay typically 10% from the measured ones, and within 25% four times in five, though small ones can be far off."}, "notes": ["The gradients are for atoms at rest. Vzz is the tensor's principal value of largest size. A coupling is the size of eQVzz/h, for the isotope's tabulated quadrupole moment Q (Stone, IAEA, INDC(NDS)-0833, 2021). A site's number counts its element's sites in the structure's order.", "Spin–orbit coupling is left out, which can move the gradients at and beside Te. In our tests it moved some heavy elements' by next to nothing, and Bi's in Bi₂Se₃ by over half."], "caution": "Some of these results are doubtful; see the notes after them.", "structure": {"cell": {"a": 17.676, "b": 4.57, "c": 9.269, "beta": 119.44}, "sites": [["Ag", "2a", 0, 0, 0], ["Mo", "4i", 0.1532, 0, 0.3784], ["Mo", "4i", 0.2841, 0, 0.6861], ["Mo", "4i", 0.3143, 0, 0.4341], ["Te", "4i", 0.1148, 0, 0.6389], ["Te", "4i", 0.1822, 0, 0.1006], ["Te", "4i", 0.46, 0, 0.7498]], "relaxed_in": "r²SCAN+rVV10", "starting_structure": "a measured one from the Crystallography Open Database"}, "values": {"sites": {"Ag": {"Vzz_1e21_V_per_m2": -5.27, "asymmetry": 0.02}, "Mo1": {"Vzz_1e21_V_per_m2": -5.9, "asymmetry": 0.48, "Vzz_axis": "along b", "isotope": "95Mo", "quadrupole_coupling_size_MHz": 3.14, "highest_NQR_line_MHz": 0.904}, "Mo2": {"Vzz_1e21_V_per_m2": -6.66, "asymmetry": 0.48, "Vzz_axis": "along b", "isotope": "95Mo", "quadrupole_coupling_size_MHz": 3.54, "highest_NQR_line_MHz": 1.02}, "Mo3": {"Vzz_1e21_V_per_m2": -6.2, "asymmetry": 0.2, "Vzz_axis": "along b", "isotope": "95Mo", "quadrupole_coupling_size_MHz": 3.3, "highest_NQR_line_MHz": 0.982}, "Te1": {"Vzz_1e21_V_per_m2": 8.19, "asymmetry": 0.77}, "Te2": {"Vzz_1e21_V_per_m2": -9.4, "asymmetry": 0.91}, "Te3": {"Vzz_1e21_V_per_m2": -11.7, "asymmetry": 0.13}}}, "ground_state": {"method": "r²SCAN+rVV10", "program": "dft", "energy_above_hull_meV_per_atom": 0, "magnetic_order": "none"}, "notes_on_the_results": {"notes": ["By Löwdin's projections, Mo1's d orbitals hold 5.31 electrons, and dxy + dx²−y² − (dxz + dyz)/2 − dz² is +0.03, with z along the axis of Vzz; Mo2's d orbitals hold 5.28 electrons, and dxy + dx²−y² − (dxz + dyz)/2 − dz² is +0.04, with z along the axis of Vzz; Mo3's d orbitals hold 5.27 electrons, and dxy + dx²−y² − (dxz + dyz)/2 − dz² is +0.03, with z along the axis of Vzz. These counts move charge from anions to cations, so they compare only between sites with like neighbours, and to about 0.03 electron. A positive imbalance makes Vzz more positive, but uneven p orbitals, which aren't counted, often outweigh it.", "At Ag, Te1, Te2 and Te3, a coarser mesh of k-points may change the gradient by up to a quarter, or by 0.04 × 10²¹ V/m² where it is small.", "Where the asymmetry is near 1, Vzz's sign and axis say little."]}, "run_times": {"this_property": ["r²SCAN+rVV10 single point with electric field gradients, 2 runs (13 atoms): 25 s (288 k-points) and 32 s (588 k-points) on 16 vCPUs (AMD EPYC).", "r²SCAN+rVV10 single point (13 atoms, 288 k-points): 28 s on 16 vCPUs (AMD EPYC).", "Together these used 23 vCPU-minutes."]}}